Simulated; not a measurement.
{"formula": "KSc(SO4)2", "space_group": "P-3m1", "property": "refractive index and optical absorption", "method": {"name": "r²SCAN by independent particles, moved to HSE06's gap, without excitons, local fields, phonons or spin–orbit coupling", "program": "dft", "known_error": "In our tests on 54 crystals with direct gaps over 1.2 eV, it missed the refractive index measured below the gap by 3% on average, while Abbe numbers were about a quarter too high, and absorption near the edge was often only half the measured."}, "notes": ["The onsets share the error of HSE06's gap. In our tests on 19 crystals other than halides to which it gave over 6 eV, HSE06 missed the measured gap, mostly an edge of absorption, by 0.65 eV on average, and was usually too narrow.", "The remaining notes are on the crystal's structure and ground state.", "The gap in r²SCAN is typically 20 to 30% too narrow, by our tests."], "values": {"refractive_index_at_long_wavelengths": 1.58, "electronic_permittivity": 2.49, "refractive_index_at_589_nm": 1.59, "refractive_index_at_589_nm_by_polarisation": {"across c": 1.59, "along c": 1.6}, "birefringence_at_long_wavelengths": 0.011, "birefringence_at_589_nm": 0.011, "abbe_number": 56, "onset_of_direct_absorption_at_1_per_μm_eV": 6.27, "onset_above_band_gap_eV": 0.15, "onset_of_direct_absorption_at_10_per_μm_eV": 6.58, "direct_absorption_at_589_nm_per_μm": 0, "efficiency_of_an_ideal_solar_cell_0.5_μm_thick_by_direct_absorption_percent": 0.0}, "measured": ["Measured on KSc(SO4)2 (phase not stated): refractive index 1.528 (single crystal, at 589 nm, in the basal plane, crystals regarded as uniaxial positive)."], "structure": {"cell": {"a": 5.244, "c": 7.539}, "sites": [["K", "1a", 0, 0, 0], ["Sc", "1b", 0, 0, 0.5], ["S", "2d", "1/3", "2/3", 0.2626], ["O", "2d", "1/3", "2/3", 0.0712], ["O", "6i", 0.1805, 0.8195, 0.3323]], "relaxed_in": "r²SCAN", "starting_structure": "a calculated one from the Materials Cloud three-dimensional crystals database, as copied in the data set Massive Atomic Diversity"}, "ground_state": {"method": "r²SCAN", "program": "dft", "energy_above_hull_meV_per_atom": 13, "magnetic_order": "none"}, "notes_on_the_results": {"notes": ["Every transition is moved up by 1.45 eV, which makes the least direct gap 6.19 eV, as in HSE06. The band gap in HSE06 is 6.12 eV, and without phonons nothing is absorbed between the two.", "The transition across r²SCAN's least direct gap, at Γ, is forbidden or nearly so: its Kane energy 2|p|²/m is under 0.01 eV. The first transition at that point whose mean Kane energy is 1 eV or more lies 0.17 eV higher.", "Some polarisation reaches 1 per μm at 6.25 eV, and at 6.39 eV all of them do, a spread of 0.15 eV. By axis, it is first reached at 6.25 eV across c and 6.39 eV along c.", "Up to 13 eV, the mean ε₂, smoothed, has 5 peaks, of which the lowest in energy and the most prominent are 2.7 at 7.1 eV, 1.5 at 8.8 eV, 2.4 at 10.7 eV and 2.6 at 11.7 eV.", "The remaining notes are on the crystal's structure and ground state.", "The crystal lies 13 meV per atom above another structure of this formula, one from the Materials Project in space group C2/m."]}, "run_times": {"this_property": ["HSE06 single point with band energies (12 atoms, 36 k-points, bands at 3 k-points): 11 s on 16 vCPUs (AMD EPYC).", "r²SCAN single point with independent-particle optics, 2 runs (12 atoms, 108 k-points): 12 s (1 k-point for the optics, 29 empty bands) and 4.3 min (44 empty bands) on 4 vCPUs (AMD EPYC).", "Together these used 21 vCPU-minutes."]}}